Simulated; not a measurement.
{"formula": "Co7P4", "space_group": "P-6m2", "property": "relaxed structure and formation energy", "method": {"name": "r²SCAN", "program": "dft", "known_error": "On magnetic metals in our tests, it missed measured formation enthalpies by 0.08 eV per atom and volumes by 2% on average. Its competing phases and elements may have used any of our builds. Put on one zero, their energies agreed within 0.13 meV per atom in nine of ten, but about one magnetic run in fifty ended in another state."}, "notes": ["A learned potential took the relaxation's first steps, and DFT finished it. No distortion of lower symmetry was looked for, except any that an order of spins or orbitals brings, so the crystal may be unstable against one.", "The hull is built from a list of measured and predicted phases of these elements, in the same method. Most of those were relaxed by a learned potential and then loosely by DFT, which in a few left the potential's cell as it was.", "In our tests the cohesive energies of 22 transition metals missed by 0.4 eV per atom on average, and a compound carries its elements' errors in proportion.", "The states at the Fermi level are averaged over about 0.1 eV.", "A label such as Co1 counts that element's sites, in the structure's order.", "Our list of phases has no other structure of this formula, so none was compared.", "r²SCAN puts the magnetic metals Cr, Fe and Co too low in energy beside many of their compounds, so one that has been made can seem unstable, most of all where that element is among its competing phases. In our tests, the formation energies of CoSb, Co₂P, Zr₂Co, HfCo₂, FeGe, FeSi and Cr₃Si lay about 0.1 to 0.2 eV per atom above measured ones, but those of Pt's alloys with Cr or Fe (CrPt₃, FePt, FePt₃ and Fe₃Pt) lay about as far below.", "r²SCAN can give a metal moments that are too large, or that the real one lacks, and can choose the wrong order."], "caution": "Some of these results are doubtful; see the notes after them.", "values": {"formation_energy_eV_per_atom": -0.395, "energy_above_hull_meV_per_atom": 69, "cohesive_energy_eV_per_atom": 4.63, "band_gap_eV": 0.0, "states_at_fermi_level_per_eV_per_atom": 0.37, "unenhanced_sommerfeld_coefficient_mJ_per_K2_per_mol_of_atoms": 0.87, "density_g_per_cm3": 7.46, "volume_Å3_per_atom": 10.85, "magnetic_order": "antiferromagnetic", "kind_of_order_is_decided_in_this_method": true, "net_moment_μB_per_formula_unit": 0.0, "dimensions_of_bonding": 3, "is_polar": false, "nearest_neighbours_Å": {"Co–P": 2.14}, "neighbours": {"Co1": "6 P at 2.61 Å and 6 Co at 2.76 Å [CoP₆ trigonal prism]", "Co2": "5 P at 2.29 Å and 6 Co (2 at 2.55 and 4 at 2.59 Å)", "Co3": "4 P (2 at 2.14 and 2 at 2.24 Å) and 8 Co (4 at 2.59, 2 at 2.65 and 2 at 2.76 Å) [CoP₄ tetrahedron, angles 93 to 113°]", "P1": "9 Co (6 at 2.24 and 3 at 2.29 Å)", "P2": "8 Co (2 at 2.14, 4 at 2.29 and 2 at 2.61 Å)"}, "lowest_mixture_of_other_formulas": [{"formula": "Co2P", "space_group": "Fm-3m", "share_of_atoms": 0.818, "formation_energy_eV_per_atom": -0.455, "structure_is_by_analogy": true}, {"formula": "CoP", "space_group": "Pnma", "share_of_atoms": 0.182, "formation_energy_eV_per_atom": -0.505, "structure_is_from": "the Materials Project"}], "energy_above_that_mixture_meV_per_atom": 69}, "structure": {"cell": {"a": 6.505, "c": 3.256}, "sites": [["Co", "1a", 0, 0, 0], ["Co", "3j", 0.5362, 0.4638, 0], ["Co", "3k", 0.1973, 0.8027, 0.5], ["P", "1c", "1/3", "2/3", 0], ["P", "3k", 0.8195, 0.1805, 0.5]], "relaxed_in": "r²SCAN", "before_relaxation": {"source": "a calculated one from the Alexandria database", "space_group": "P-6m2", "cell": {"a": 6.582, "c": 3.214}, "sites": [["Co", "1a", 0, 0, 0], ["Co", "3j", 0.5371, 0.4629, 0], ["Co", "3k", 0.197, 0.803, 0.5], ["P", "1c", "1/3", "2/3", 0], ["P", "3k", 0.8213, 0.1787, 0.5]]}}, "notes_on_the_results": {"notes": ["Through its 6 P, Co1 shares faces with 2 Co, edges with 12 Co, and corners with 12 Co (Co–P–Co 141°). Through its 5 P, Co2 shares edges with 10 Co, and corners with 16 Co (Co–P–Co 120 to 141°). Through its 4 P, Co3 shares edges with 8 Co, and corners with 14 Co (Co–P–Co 93 to 140°).", "The formation energy is relative to ferromagnetic fcc Co (lower in r²SCAN than its usual form) and black P (measured enthalpies usually start from red P or else from white P, which lies higher).", "The Co₂P in the mixture lies 50 meV per atom below a measured form, which is in space group Pnma (COD 9009202).", "In its magnetic order, a distortion strains the crystal by up to 0.7% and shifts atoms by up to 0.04 Å, which is averaged out in the structure that is given."]}, "run_times": {"relaxation_and_ground_state": ["The learned potential PET-OMat, first guess at the structure, which DFT may not use (11 atoms): 8 s on 4 vCPUs (AMD EPYC).", "r²SCAN single point, 3 runs (11 atoms, spin-polarised): from 75 s (112 k-points) to 2.1 min (576 k-points, light settings) on 4 vCPUs (Intel Xeon), summing to 5.1 min.", "r²SCAN single point, 4 runs (spin-polarised): from 96 s (44 atoms, 108 k-points, light settings) to 6.2 min (22 atoms, 432 k-points) on 16 vCPUs (Intel Xeon), summing to 12 min.", "r²SCAN relaxation, 3 runs (spin-polarised): from 3.6 min (11 atoms, 960 k-points, 5 steps) to 14 min (22 atoms, 180 k-points, 6 steps) on 16 vCPUs (Intel Xeon), summing to 21 min.", "r²SCAN single point (11 atoms, 432 k-points, light settings): 19 s on 4 vCPUs (Intel Xeon).", "r²SCAN single point, 6 runs (spin-polarised): from 25 s (22 atoms, 216 k-points, light settings) to 12 min (44 atoms, 144 k-points, light settings) on 16 vCPUs (Intel Xeon), summing to 17 min.", "r²SCAN relaxation, 2 runs (22 atoms, 180 k-points, spin-polarised, 6 steps): 88 s to 1.8 min each on 16 vCPUs (Intel Xeon).", "r²SCAN single point with band energies, 2 runs (22 atoms, 432 k-points, bands at 153 k-points, spin-polarised): 2.6 to 2.8 min each on 16 vCPUs (Intel Xeon).", "r²SCAN single point with band energies (22 atoms, 432 k-points, bands at 153 k-points, spin-polarised): 6.8 min on 16 vCPUs (Intel Xeon).", "Together these used 18 vCPU-hours."]}}